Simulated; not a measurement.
{"formula": "BaTi4Te8", "space_group": "R-3m", "property": "relaxed structure and formation energy", "method": {"name": "r²SCAN+rVV10", "program": "dft", "known_error": "On compounds with a large volume per atom in our tests, it missed measured formation enthalpies by 0.06 eV per atom and volumes by 1.7% on average. Its competing phases and elements may have used any of our builds. Put on one zero, their energies agreed within 0.13 meV per atom in nine of ten, but about one magnetic run in fifty ended in another state."}, "notes": ["A learned potential took the relaxation's first steps, and DFT finished it. No distortion of lower symmetry was looked for, except any that an order of spins or orbitals brings, so the crystal may be unstable against one.", "The values with spin–orbit coupling rest on a further run, with no atom moved and the spins started along c. All the others leave it out.", "The hull is built from a list of measured and predicted phases of these elements, in the same method. Most of those were relaxed by a learned potential and then loosely by DFT, which in a few left the potential's cell as it was.", "In our tests the cohesive energies of 22 transition metals missed by 0.4 eV per atom on average, and a compound carries its elements' errors in proportion.", "The states at the Fermi level are averaged over about 0.1 eV.", "A label such as Ti1 counts that element's sites, in the structure's order.", "The formation energy is relative to bcc Ba, ω-Ti (lower in r²SCAN+rVV10 than its usual form) and trigonal Te.", "Our list of phases has no other structure of this formula, so none was compared.", "r²SCAN+rVV10 can give a metal moments that are too large, or that the real one lacks, and can choose the wrong order."], "caution": "Some of these results are doubtful; see the notes after them.", "structure": {"cell": {"a": 7.744, "c": 25.075}, "sites": [["Ba", "3a", 0, 0, 0], ["Ti", "3b", 0, 0, 0.5], ["Ti", "9d", 0.5, 0, 0.5], ["Te", "6c", 0, 0, 0.2334], ["Te", "18h", 0.1636, 0.8364, 0.5663]], "relaxed_in": "r²SCAN+rVV10", "before_relaxation": {"source": "a calculated one from the Alexandria database", "space_group": "R-3m", "cell": {"a": 7.702, "c": 25.901}, "sites": [["Ba", "3a", 0, 0, 0], ["Ti", "3b", 0, 0, 0.5], ["Ti", "9d", 0.5, 0, 0.5], ["Te", "6c", 0, 0, 0.2321], ["Te", "18h", 0.1642, 0.8358, 0.5655]]}}, "values": {"formation_energy_eV_per_atom": -0.987, "energy_above_hull_meV_per_atom": 59, "cohesive_energy_eV_per_atom": 4.21, "band_gap_eV": 0.0, "states_at_fermi_level_per_eV_per_atom": 0.56, "unenhanced_sommerfeld_coefficient_mJ_per_K2_per_mol_of_atoms": 1.32, "density_g_per_cm3": 5.16, "volume_Å3_per_atom": 33.4, "magnetic_order": "ferromagnetic", "kind_of_order_is_decided_in_this_method": false, "net_moment_μB_per_formula_unit": 2.14, "formation_energy_with_spin_orbit_eV_per_atom": -0.981, "band_gap_with_spin_orbit_eV": 0.0, "states_at_fermi_level_with_spin_orbit_per_eV_per_atom": 0.58, "dimensions_of_bonding": 3, "is_polar": false, "nearest_neighbours_Å": {"Ti–Te": 2.75, "Ba–Te": 3.39}, "neighbours": {"Ba": "6 Te at 3.39 Å", "Ti1": "6 Te at 2.75 Å [TiTe₆ octahedron]", "Ti2": "6 Te (2 at 2.79 and 4 at 2.80 Å) [TiTe₆ octahedron]", "Te1": "3 Ti at 2.79 Å", "Te2": "3 Ti (1 at 2.75 and 2 at 2.80 Å) and 1 Ba at 3.39 Å"}, "shortest_distances_of_other_pairs_Å": {"Ti–Ti": 3.87}, "lowest_mixture_of_other_formulas": [{"formula": "Ti5Te8", "space_group": "C2/m", "share_of_atoms": 0.5, "formation_energy_eV_per_atom": -0.867, "structure_is_from": "the Materials Project"}, {"formula": "TiTe2", "space_group": "P-3m1", "share_of_atoms": 0.346, "formation_energy_eV_per_atom": -0.83, "structure_is_from": "the Materials Project"}, {"formula": "BaTe", "space_group": "Fm-3m", "share_of_atoms": 0.154, "formation_energy_eV_per_atom": -2.114, "structure_is_from": "the Materials Project"}], "energy_above_that_mixture_meV_per_atom": 59}, "notes_on_the_results": {"notes": ["Through its 6 Te, Ba shares edges with 6 Ti, and corners with 6 Ti. Through its 6 Te, Ti1 shares edges with 6 Ti, and corners with 6 Ba. Through its 6 Te, Ti2 shares edges with 2 Ba and 6 Ti.", "The magnetic order is undecided, since the lowest states are too close to rank with confidence."]}, "run_times": {"relaxation_and_ground_state": ["The learned potential PET-MAD, first guess at the structure, which DFT may not use (13 atoms): 17 s on 4 vCPUs (AMD EPYC).", "r²SCAN+rVV10 single point, 2 runs (13 atoms): 14 s (25 k-points, spin-polarised) and 17 s (100 k-points, light settings) on 4 vCPUs (AMD EPYC).", "r²SCAN+rVV10 single point, 14 runs (spin-polarised): from 9 s (13 atoms, 100 k-points, light settings) to 2.3 min (52 atoms, 64 k-points, light settings) on 16 vCPUs (AMD EPYC), summing to 7.1 min.", "r²SCAN+rVV10 relaxation (13 atoms, 108 k-points, spin-polarised, 5 steps): 21 s on 16 vCPUs (AMD EPYC).", "r²SCAN+rVV10 single point (13 atoms, 100 k-points, spin-polarised, light settings): 64 s on 16 vCPUs (AMD EPYC).", "r²SCAN+rVV10 single point with band energies (13 atoms, 242 k-points, bands at 90 k-points, spin-polarised): 38 s on 16 vCPUs (AMD EPYC).", "r²SCAN+rVV10 single point with density of states (13 atoms, 4×4×4 k-mesh, 8×8×8 k-mesh for the density of states, spin-polarised): 29 s on 16 vCPUs (AMD EPYC).", "r²SCAN+rVV10+SOC single point with density of states (13 atoms, 4×4×4 k-mesh, 8×8×8 k-mesh for the density of states): 3.3 min on 16 vCPUs (AMD EPYC).", "Together these used 3.5 vCPU-hours."]}}